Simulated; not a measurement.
{"formula": "Tl3Ca2NpTe6", "space_group": "C2/m", "property": "band gap", "method": {"name": "HSE06, without phonons or spin–orbit coupling", "program": "dft", "known_error": "In our tests HSE06 left no gap in two magnets that are measured to have one of about 1 eV or more."}, "notes": ["The calculation keeps the crystal's symmetry, so it could miss a gap that needs orbitals or charges to order, or atoms to pair.", "The remaining notes are on the crystal's structure and ground state.", "A partly filled 5f shell has several states in r²SCAN, and a calculation can end in one that is up to 0.1 eV per atom above the lowest, with another gap and another ranking of the magnetic orders. In our tests, r²SCAN's volumes for metals with moments on uranium, plutonium or americium ran from 6% too small to 15% too large.", "The ground state's moments on neptunium are the spins alone, without the orbital moments that spin–orbit coupling brings. The real moments on neptunium, and their order, may be quite different, and in many such metals they vanish.", "DFT can miss strong correlation in the 5f bands of neptunium, so the real states at the Fermi level may be quite different.", "r²SCAN+rVV10 can give a metal moments that are too large, or that the real one lacks, and can choose the wrong order."], "structure": {"cell": {"a": 7.744, "b": 13.294, "c": 8.394, "beta": 107.69}, "sites": [["Tl", "2a", 0, 0, 0], ["Tl", "4g", 0, 0.3291, 0], ["Ca", "4h", 0, 0.1653, 0.5], ["Np", "2d", 0, 0.5, 0.5], ["Te", "4i", 0.2572, 0, 0.7283], ["Te", "8j", 0.2338, 0.3405, 0.7211]], "relaxed_in": "r²SCAN+rVV10", "starting_structure": "a calculated one from the Alexandria database"}, "values": {"band_gap_eV": 0.0}, "ground_state": {"method": "r²SCAN+rVV10", "program": "dft", "energy_above_hull_meV_per_atom": 74, "band_gap_eV": 0.0, "band_gap_with_spin_orbit_eV": 0.0, "magnetic_order": "antiferromagnetic"}, "notes_on_the_results": {"notes": ["The remaining notes are on the crystal's structure and ground state.", "Spin–orbit coupling takes the ground state's density of states at the Fermi level from 0.20 to 0.48 per eV per atom."]}, "run_times": {"this_property": ["HSE06 single point with band energies (24 atoms, 12 k-points, bands at 10 k-points, spin-polarised): 38 min on 32 vCPUs (AMD EPYC).", "PBEsol+U single point, 3 runs (24 atoms, 4 k-points, spin-polarised): 20 s to 3.0 min each on 4 vCPUs, summing to 4.0 min.", "PBEsol+U single point (24 atoms, 4 k-points, spin-polarised): 58 s on 16 vCPUs (Intel Xeon).", "PBEsol+U search for the lowest filling of the orbitals (24 atoms, 4 k-points, spin-polarised, light settings): 3.2 min on 4 vCPUs (Intel Xeon).", "HSE06 single point with band energies, with its SCF unconverged, 6 runs (24 atoms, 12 k-points, bands at 10 k-points, spin-polarised): 2.3 to 13 min each on 32 vCPUs, summing to 32 min.", "Together these used 38 vCPU-hours."]}}